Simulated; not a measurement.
{"formula": "(NH4)2PdCl6", "space_group": "Fm-3m", "property": "band gap", "method": {"name": "HSE06, without phonons or spin–orbit coupling, but for the values that name the coupling", "program": "dft", "known_error": ""}, "caution": "The crystal's structure or ground state is in some doubt; see the notes after the results.", "structure": {"cell": {"a": 9.697}, "sites": [["N", "8c", 0.25, 0.25, 0.25], ["H", "32f", 0.311, 0.311, 0.311], ["Pd", "4a", 0, 0, 0], ["Cl", "24e", 0.2401, 0, 0]], "relaxed_in": "r²SCAN+rVV10", "starting_structure": "a calculated one from the Materials Project"}, "values": {"band_gap_eV": 2.13, "gap_type": "indirect, but nearly direct", "valence_top_at": "Γ", "conduction_bottom_at": "X", "least_direct_gap_eV": 2.15, "least_direct_gap_at": "X", "band_gap_with_spin_orbit_eV": 2.11}, "ground_state": {"method": "r²SCAN+rVV10", "program": "dft", "energy_above_hull_meV_per_atom": 5, "band_gap_eV": 1.2, "magnetic_order": "none"}, "notes_on_the_results": {"notes": ["The gap with spin–orbit coupling is HSE06's, less the 0.02 eV that the coupling takes from the gap in r²SCAN on this structure.", "The remaining notes are on the crystal's structure and ground state.", "The crystal lies 5 meV per atom above another structure of this formula, one from the Materials Project in space group P2_1/c."]}, "run_times": {"this_property": ["HSE06 single point (17 atoms, 4×4×4 k-mesh): 16 s on 16 vCPUs (Intel Xeon).", "r²SCAN single point, 2 runs (17 atoms): 7 s (4×4×4 k-mesh) and 10 s (6×6×6 k-mesh) on 4 vCPUs (Intel Xeon).", "r²SCAN single point with band energies, 2 runs (17 atoms, 4×4×4 k-mesh): 6 s (bands at 5 k-points) and 8 s (bands at 20 k-points) on 4 vCPUs (Intel Xeon).", "r²SCAN+SOC single point with band energies (17 atoms, 4×4×4 k-mesh, with a search for the band edges over many further k-points): 11 s on 16 vCPUs (Intel Xeon).", "Together these used 9.3 vCPU-minutes.", "Of these, the runs added for a study of the band edges with spin–orbit coupling (methods run: r²SCAN, r²SCAN+SOC) used 5.0 vCPU-minutes.", "A calculation may also rest on runs that weren't added for it."]}}